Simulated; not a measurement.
{"material": "amorphous Al₆₀Si₃₂B₈ oxynitride with 50% N", "nominal_atomic_percent": {"Al": 25.77, "B": 3.44, "N": 28.52, "O": 28.52, "Si": 13.75}, "how_its_cells_were_made": "The learned potential PET-MAD-S 1.6 cooled 6 melts of about 99 atoms (starting temperature 3900 to 4300 K) at 110 to 120 K/ps, with its pressure corrected to DFT's, to 45% of their starting temperature, and then to 300 K in a few ps. VASP, in r²SCAN+rVV10 without spin, then relaxed each glass's atoms and volume at 0 K. Springs kept the hot anions from pairing. So fast a quench leaves more disorder than a real glass has, and the composition may really crystallise or unmix.", "cell": "Number 2 of 6. One cell's values scatter about the glass's.", "atoms_in_the_cell": {"Al": 26, "B": 4, "N": 28, "O": 29, "Si": 13}, "structure": {"method": "A learned potential's quench, last relaxed in r²SCAN+rVV10 by our DFT code.", "cubic_cell_side_angstrom": 10.312, "positions_angstrom": {"Al": [[3.47, 4.24, 5.76], [6.66, 8.38, 0.65], [9.84, 2.67, 0.41], [5.6, 8.54, 7.56], [3.98, 5.02, 1.12], [9.08, 7.15, 1.93], [7.12, 5.08, 0.39], [1.16, 6.2, 9.77], [2.14, 9.97, 0.87], [8.33, 6.93, 4.84], [0.21, 5.31, 4.45], [1.17, 1.93, 7.62], [6.28, 8.94, 4.14], [7.77, 5.28, 7.71], [5.9, 2.05, 5.13], [2.95, 6.76, 4.86], [4.79, 2.15, 10.15], [0.78, 10.1, 6.12], [0.58, 9.34, 8.78], [10.03, 2.17, 4.52], [3.93, 8.22, 2.02], [2.19, 9.6, 3.82], [5.06, 3.28, 2.87], [4.43, 10.3, 5.54], [6.14, 6.2, 2.49], [7.25, 2.28, 1.02]], "B": [[3.09, 0.07, 8.34], [10.11, 3.92, 8.48], [4.18, 8.6, 9.65], [1.25, 5.75, 1.58]], "N": [[2.32, 5.71, 0.72], [2.68, 0.3, 5.26], [5.55, 0.45, 4.11], [5.85, 4.53, 1.69], [5.66, 9.08, 2.16], [3.24, 8.64, 0.34], [10.2, 1.53, 6.32], [1.45, 2.43, 3.86], [3.76, 9.0, 8.25], [7.44, 6.78, 1.24], [6.48, 7.01, 4.14], [3.71, 1.33, 8.87], [7.89, 9.52, 10.19], [1.18, 7.52, 8.47], [7.39, 5.3, 5.81], [2.5, 2.67, 6.57], [4.15, 2.87, 4.55], [6.46, 5.16, 9.02], [0.51, 9.33, 4.43], [0.45, 9.85, 0.22], [3.15, 0.02, 2.37], [5.37, 1.79, 1.64], [8.94, 3.78, 7.74], [1.73, 0.16, 7.9], [4.59, 3.92, 7.29], [7.47, 2.4, 6.01], [9.39, 3.88, 4.5], [8.83, 1.38, 1.16]], "O": [[9.96, 8.98, 7.22], [9.96, 6.65, 5.84], [6.54, 9.92, 7.88], [8.61, 1.08, 8.33], [9.39, 6.49, 3.51], [1.08, 4.98, 2.75], [6.59, 3.35, 3.94], [4.41, 5.75, 5.21], [4.95, 1.32, 6.58], [6.5, 1.68, 9.69], [2.95, 7.95, 3.57], [5.99, 6.92, 7.04], [0.49, 5.02, 8.75], [1.03, 2.89, 1.22], [0.14, 6.5, 1.02], [5.49, 8.16, 9.62], [0.37, 2.7, 9.03], [8.34, 3.76, 0.53], [2.62, 7.68, 6.26], [9.15, 9.03, 2.22], [4.5, 6.58, 1.95], [4.26, 3.95, 9.91], [8.11, 8.82, 4.62], [8.76, 6.73, 8.12], [3.68, 6.22, 8.4], [1.98, 5.28, 5.1], [5.26, 8.82, 5.75], [9.0, 0.92, 3.82], [3.34, 3.73, 2.23]], "Si": [[7.81, 3.78, 5.03], [2.82, 7.52, 7.83], [7.35, 0.35, 9.02], [9.18, 10.11, 0.84], [8.72, 2.17, 7.09], [3.99, 2.34, 7.44], [1.76, 3.4, 2.52], [5.96, 6.24, 5.57], [4.85, 4.91, 8.61], [10.03, 7.31, 7.34], [2.69, 1.99, 4.92], [9.32, 9.68, 3.84], [4.93, 0.35, 2.5]]}}, "density": {"method": "The volume that VASP's r²SCAN+rVV10 gave after the learned potential's quench.", "known_error": "It was 4% from the measured density (root mean square) in 45 oxide glasses and dense films.", "g_per_cm3": 2.98}, "thermal_conductivity": {"method": "Calculated by the harmonic theory of Allen and Feldman, in r²SCAN+rVV10 without spin, by our plane-wave PAW DFT code. That relaxed the cell's atoms again at its volume, to 0.003 eV/Å, and found its force constants by perturbation theory, at 500 eV and Γ. They were interpolated to 4×4×4 wavevectors, with the long-ranged forces of the Born charges. A mode's diffusivity sums its couplings to the others by the heat flux, and we gave that sum's delta function a Gaussian's standard deviation of 1.7 meV, which is four spacings of the lower half of the modes. The modes have Bose–Einstein statistics, and the structure is frozen at every temperature. Anharmonicity, the long free paths of sound waves, any electrons' heat and a film's interfaces are left out.", "known_error": "It usually reads low, and it failed its check on films. For about 55 bulk oxide glasses at room temperature, it gave a median 0.8 of the measured value, and 0.65 to 1.1 for eight in ten. About a quarter of those were measured as diffusivities, which we multiplied by our own heat capacities. For 19 oxide and nitride films the median was 0.8 too, but that range was 0.5 to 1.6, and it predicted the changes between one laboratory's films no better than assuming none. In–Zn and In–Ga–Zn oxides read 0.45 to 0.75, and no oxide of Hf or Zr could be checked. Other temperatures are nearly unchecked, and the cold values can be much lower still, as Si₃N₄'s was at 100 K.", "cautions": ["Some of these results are doubtful; see the notes after them."], "at_300_k_w_per_m_k": 1.28, "along_x_y_and_z_at_300_k_w_per_m_k": [1.35, 1.25, 1.23], "by_temperature_w_per_m_k": {"100 K": 0.483, "150 K": 0.773, "200 K": 0.994, "250 K": 1.16, "300 K": 1.28, "400 K": 1.43, "500 K": 1.52, "600 K": 1.58}, "notes_on_the_results": {"cautions": ["In this cell, halving or doubling the Gaussian changes the value at 100 K by 11%."]}}, "dielectric_response": {"method": "Perturbation theory in r²SCAN+rVV10 by our DFT code, on a shifted 2×2×2 mesh, with the ions' part from the harmonic modes at Γ. One soft mode can dominate that part in a cell.", "known_error": "These weren't themselves checked against measurements. In 356 oxide cells both constants were a median 2% above those of a method in VASP, whose static constant erred by about 25% against measured oxides. That one was 1.6 to 1.8 times too high for five of nine films with much La or Zr, and only 0.4 to 0.6 of the four highest measured constants, those of Nb₂O₅, SrTa₂O₆, LaLuO₃ and a bismuth borate.", "electronic_dielectric_constant": 3.41, "static_dielectric_constant": 7.76, "mean_born_charges_e": {"Al": 2.76, "B": 1.92, "N": -2.26, "O": -1.96, "Si": 3.15}}, "run_times": ["r²SCAN+rVV10 relaxation, perturbation theory with a field and Allen–Feldman sums in our DFT code (100 atoms): 370 s on 16 vCPUs (AMD EPYC)."]}